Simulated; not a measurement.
{"formula": "V5Mn4Ru", "space_group": "P4/mmm", "property": "plasma frequency and Fermi velocity", "method": {"name": "r²SCAN", "program": "The DFT code and BoltzTraP2 26.3.1", "known_error": "In our tests on 28 metals, its plasma frequencies missed the measured ones by 13% in the median and were mostly too high, most of all in the magnets Fe and FeSn, at 1.7 and 2.6 times the measured."}, "notes": ["BoltzTraP2 interpolated the bands from 6672 irreducible k-points. The sums over the Fermi surface are at 300 K, without spin–orbit coupling. The plasma frequency is Drude's, unscreened. All electrons are taken to have one mean free path λ, which isn't calculated. Correlations that make electrons heavier are left out.", "These are the figures of the magnetic order that is given, and can change much with that order.", "The remaining notes are on the crystal's structure and ground state.", "r²SCAN can give a metal moments that are too large, or that the real one lacks, and can choose the wrong order.", "r²SCAN's large moments on V made several metals' volumes over 5% too large in our tests."], "structure": {"cell": {"a": 2.983, "c": 14.943}, "sites": [["V", "1a", 0, 0, 0], ["V", "2g", 0, 0, 0.1994], ["V", "2g", 0, 0, 0.3979], ["Mn", "2h", 0.5, 0.5, 0.0994], ["Mn", "2h", 0.5, 0.5, 0.2978], ["Ru", "1d", 0.5, 0.5, 0.5]], "relaxed_in": "r²SCAN", "starting_structure": "a calculated one from the Open Quantum Materials Database"}, "values": {"plasma_frequency_eV": 3.87, "rms_fermi_velocity_1e5_m_per_s": 3.47, "resistivity_times_mean_free_path_1e-16_ohm_m2": 13.2, "lowest_plasma_frequency_eV": 3.54, "highest_plasma_frequency_eV": 4.02, "resistivity_times_mean_free_path_along_best_axis_1e-16_ohm_m2": 11.9, "resistivity_times_mean_free_path_along_worst_axis_1e-16_ohm_m2": 17.1, "spin_polarisation_of_current_percent": 49}, "ground_state": {"method": "r²SCAN", "program": "dft", "energy_above_hull_meV_per_atom": 9, "magnetic_order": "ferrimagnetic"}, "notes_on_the_results": {"notes": ["The plasma frequency is 4.02 eV in the ab plane and 3.54 along c, with a root mean square of 3.87.", "The resistivity times λ is 11.9 × 10⁻¹⁶ Ω m² in the ab plane and 17.1 along c, with a harmonic mean of 13.2.", "The mean plasma frequency is 3.34 eV for the majority spin and 1.95 eV for the minority spin, which add in squares. In these sums the two spins have 0.31 and 0.32 states per eV and atom, with root-mean-square velocities of 4.29 and 2.45 × 10⁵ m/s. With one relaxation time, the current's spin polarisation is 49%, in favour of the majority spin."]}, "run_times": {"this_property": ["r²SCAN single point with band energies, 27 runs (10 atoms, 676 k-points, spin-polarised): from 18 s (bands at 70 k-points) to 39 s (bands at 320 k-points) on 16 vCPUs (AMD EPYC), summing to 13 min.", "BoltzTraP2, band interpolation and Boltzmann transport, 5 runs (10 atoms): from 10 s (19 bands, 156 irreducible k-points) to 78 s (19 bands, 2,530 irreducible k-points) on 4 vCPUs (AMD EPYC), summing to 2.2 min.", "BoltzTraP2, band interpolation and Boltzmann transport (10 atoms, 19 bands, 6,672 irreducible k-points): 3.7 min on 32 vCPUs (Intel Xeon).", "Together these used 5.6 vCPU-hours."]}}